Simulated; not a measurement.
{"formula": "LiCl", "space_group": "Fm-3m", "property": "the elastic constants, and the bulk, shear and Young's moduli", "method": {"name": "small strains, starting from the crystal as relaxed in RPBE", "program": "our DFT code", "run_in": "RPBE", "as_run": ["Our DFT code strained the relaxed crystal, in RPBE."], "in_general": "The cell is strained slightly along each independent direction, its atoms are relaxed, and the elastic constants are read from the stresses, in the ground state's own method and magnetic order. The moduli are Hill's means for a dense polycrystal at 0 K. They say how a perfect crystal gives at first, and nothing of when it yields or breaks. Our DFT code, VASP or ABINIT gives the forces and stresses, and our own scripts fit the constants to them. Outside our DFT code they also relax the atoms, and they correct VASP's stress for its cutoff."}, "notes": ["Our DFT code strained the relaxed crystal, in RPBE."], "values": {"bulk_modulus_in_GPa": 27, "shear_modulus_in_GPa": 16, "Young's_modulus_in_GPa": 41}, "structure": {"cell": {"a": 5.259}, "sites": [["Li", "4a", 0, 0, 0], ["Cl", "4b", 0.5, 0.5, 0.5]], "relaxed_in": "RPBE", "starting_structure": "a measured one from the Crystallography Open Database"}, "notes_on_the_results": {"notes": ["Elastic constants in GPa (atoms relaxed under strains of about 1%): C₁₁ = 40.3, C₁₂ = 20.9, C₄₄ = 23.5.", "A polycrystal, by Hill's mean: bulk modulus 27.4 GPa, shear modulus 16.5 GPa, Young's modulus 41.2 GPa, Poisson's ratio 0.25."]}, "run_times": {"this_calculation": ["Our DFT code, RPBE relaxation in a fixed cell for the elastic constants, 2 runs (2 atoms, 8×8×8 k-mesh, 1 step): 1 s each on 4 vCPUs (Intel Xeon)."]}}